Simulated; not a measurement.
{"step": "Si2Cl6* → 2 SiCl3*", "covered_by": "dmap*, 3 in the cell, or 1.9 a nm²", "abbreviations": {"dmap": "1-dimethylamino-2-propoxide, C5H12NO"}, "face": "NiSi(111)", "about": "Part of a network of reactions for the thermal atomic layer deposition of NiSi on itself. The slab was cut from the crystal at rev-vdW-DF2's lattice (a = 5.156, b = 3.364, c = 5.600 Å), and is 8.2 Å thick, with its lowest 57% of atoms held and Ni and Si outermost. In rev-vdW-DF2 it had the lowest surface energy, by only 1 to 3%, of 39 endings of 9 low-index faces that aren't polar, each in its smallest cell, at chemical potentials midway between those of the film's equilibria with its two neighbouring solids. In rev-vdW-DF2's tests of this slab with Cl, CO and an adatom, a finer k-mesh than the energies' moved an energy of adsorption by up to 0.01 eV (0.8%), a wider cell (where the site was the same) by 0.009 eV (0.7%), and more held layers by 0.03 eV (2.3%), where the percentages are of those energies' mean size.", "method": "Plane-wave PAW DFT in our DFT code. rev-vdW-DF2 made the structures and vibrations, from starts that learned potentials proposed, and r²SCAN+rVV10, optB88-vdW and RPBE are single points on those structures. optB88-vdW is close kin to rev-vdW-DF2, so their agreement shows little. RPBE has no dispersion, so it binds large fragments too weakly, to the slab and to each other. A star marks what is adsorbed. Energies are electronic, with no zero-point energy unless they say so. PET-MAD ran with D3 dispersion. The slab is Ni56Si64, with its lowest 68 atoms held, in a cell of 1.54 nm² by 30 Å, with a dipole correction. Its k-mesh is 2×2 shifted for structures and 3×3 shifted for energies, which are extrapolated from a Gaussian smearing of 0.2 eV. Each energy had a search for lower electronic states. rev-vdW-DF2's also tested for a magnet, and the other methods have spin only where it found one. In a bond or a structure the slab's atoms are marked (s) and the layer's (l), and z is from the slab's highest atom under the layer alone. Atoms count as bonded within 1.22 times the sum of their covalent radii plus 0.1 Å, and hollows of different stacking aren't told apart. Wavenumbers are with the slab held still, so by the reduced mass the stretch of a bond to one of its atoms is too low, by up to about half where that atom is much the lighter. The layer is held still too, so the stretch of a heavy atom's bond to one of its light atoms can be several times too low. The layer's copies are spectators, and whatever the equation names is added to them. Every structure has that same count, which stay whole on the slab but are arranged anew, and its energy is taken against the layer alone, as its own search arranged it, which needn't be the lowest way. What is added can squeeze the spectators into the rest of a small cell, which can cost more than on a wide face at this coverage. Only a metal atom that is added, bare or in a complex, may bond to spectators, and not if one of its ligands is their like. Any other bond to one counts as another species, and so as another step. Whether such a layer would form, or last at a process's temperature, isn't tested here. Each reactant and product is at its lowest found, in a cell of its own with the whole layer. But Si2Cl6* was sought by landing the free molecule, so a lower form may lie behind a barrier. A path may pass through such a form, and the values still count from the given one.", "the_layer_alone_in_rev-vdW-DF2": {"copies_by_their_bonds": {"N to 1 Si; O to 1 Si": 3}}, "search": "The learned potential PET-MAD began 36 scans and 80 guesses with the bonds half made, tried tops in 32 further arrangements of the spectators, and refined the lowest. DFT tried 1 of its lowest paths, and a lower one may exist. Moves between sites, of the spectators too, are taken to be faster than the step.", "known_errors": ["Against 15 barriers of small molecules on Ru, Rh, Ir and NiAl, derived from measurements (three are those of functionals that match molecular beams, one of them RPBE), the mean absolute error was 0.41 eV (46% of the mean size) in rev-vdW-DF2, 0.50 (55%) in r²SCAN+rVV10, 0.35 (39%) in optB88-vdW and 0.16 (18%) in RPBE. On average rev-vdW-DF2 put the 7 from the gas 0.56 eV (77%) too low, the 5 splittings on the surface 0.29 eV (31%) too low and the 3 recombinations 0.28 eV (22%) too high. In rev-vdW-DF2, 29 differences between them of over 0.2 eV (0.87 on average) were 58% off, and 86% had the right sign. So rev-vdW-DF2 missed our pass mark (0.2 eV and 25%, with differences under 50% off and 85% right in sign). RPBE met it. Trends between faces are barely tested. No measured case had a halogen, a precursor or a large ligand, or was on Mo or a silicide.", "That check is of clean faces. Among spectators only two values were checked, water's binding among O on Ru and CO's barrier to burning among O on Rh (with 0.44 of a layer, against the measured 0.5), and the mean absolute error was 0.18 eV (20% of the mean size) in rev-vdW-DF2, 0.33 (37%) in r²SCAN+rVV10, 0.18 (21%) in optB88-vdW and 0.27 (30%) in RPBE. These are too few for a pass.", "A lower arrangement may exist. A fragment that is no step's reactant has seldom had such a start.", "Of 161 random states and tops on covered faces, a search twice as long from another seed found one lower by over 0.1 eV for 29 (18%), by 1.12 eV at most, and only a higher one for 25. It found one for 1 of the 2 that had none.", "In 14 random cases with no spin in the narrower cells, VASP's r²SCAN+rVV10 gave the saddles' heights over their two ends within 0.008 eV of this program's on average (1.0% of their mean size), and 0.04 eV at worst."], "outcome": "On the lowest proposed path DFT couldn't converge this step's saddle, so the barrier is only an estimate, which may be too high or too low. The top is no stationary point: DFT relaxed it with its reacting coordinates held where PET-MAD's path was highest, and with springs on any other bond within the adsorbate that was about to part. ", "in_rev-vdW-DF2": {"apart": {"Si2Cl6*": "it lies clear of the slab"}, "at_the_top": {"bonds_to_the_slab_Å": "none, and the nearest contact is 2.73 Å", "own_bonds_Å": {"Cl1–Si2": 2.17, "Si2–Cl3": 2.16, "Si2–Cl4": 2.45, "Si5–Cl6": 2.22, "Si5–Cl7": 2.25, "Si5–Cl8": 2.18}, "bader_charge_e": -1.39, "bader_charges_e": {"Cl1": -0.73, "Si2": 1.43, "Cl3": -0.73, "Cl4": -0.61, "Si5": 1.48, "Cl6": -0.74, "Cl7": -0.73, "Cl8": -0.74}, "work_function_eV": {"the_layer_alone": 2.56, "with_it": 5.33}, "wavenumbers_cm-1": "46i 25 33 37 44 51 53 57 80 97 104 107 113 128 155 177 182 194 205 312 353 383 403 410", "to_the_nearest_spectators_Å": ["Cl1–H(l) 2.45", "Cl7–H(l) 2.48", "Cl7–C(l) 3.06"], "structure_Å": "Cl1 0.00 0.00 5.48; Si2 -1.43 1.45 4.73; Cl3 -0.45 3.24 5.43; Cl4 -0.78 1.78 2.39; Si5 -3.15 -1.37 5.39; Cl6 -5.24 -2.11 5.34; Cl7 -2.84 -1.13 3.18; Cl8 -2.15 -3.31 5.53; H(l) 1.77 0.93 4.05; H(l) -5.20 -0.79 2.49; C(l) -4.14 -3.76 2.32"}}, "notes": ["Some of the clean face's values are from a cell of another width.", "The clean face's top is no saddle.", "In RPBE the reactant lies above the free molecule at this structure, so barriers and rates from that state mean little there."], "run_times": ["a search for a fragment's layers with the learned potential PET-MAD (272 atoms): 9,160 s on 16 vCPUs (AMD EPYC).", "anneals by molecular dynamics, and relaxations with a learned potential, and not DFT (177 atoms): 153 s on one shared H100.", "relaxations with a learned potential, and not DFT (177 atoms): 2 s on one shared H100.", "rev-vdW-DF2 relaxation of a slab in our DFT code, 4 runs (177 atoms): 172 to 348 s each on 16 vCPUs (AMD EPYC).", "rev-vdW-DF2 single point on a slab in our DFT code, with a search for lower electronic states, 3 runs (177 to 185 atoms): 82 to 1,141 s each on 16 vCPUs (AMD EPYC, Intel Xeon).", "a search for a fragment's poses with the learned potential PET-MAD (128 atoms): 609 s on 16 vCPUs (AMD EPYC).", "a search for a step's saddles with the learned potential PET-MAD, 2 runs (128 to 185 atoms): 4,115 to 7,412 s each on 16 vCPUs (AMD EPYC, Intel Xeon).", "a search for a fragment's poses among spectators with the learned potential PET-MAD (185 atoms): 725 s on 16 vCPUs (AMD EPYC).", "rev-vdW-DF2 search for a saddle and its ends in our DFT code, with the learned potential PET-MAD choosing the steps (185 atoms): 2,892 s on 16 vCPUs (AMD EPYC).", "r²SCAN+rVV10 single point on a slab in our DFT code, with a search for lower electronic states, 2 runs (177 to 185 atoms): 434 to 820 s each on 16 vCPUs (AMD EPYC, Intel Xeon).", "optB88-vdW single point on a slab in our DFT code, with a search for lower electronic states, 2 runs (177 to 185 atoms): 207 to 227 s each on 16 vCPUs (AMD EPYC, Intel Xeon).", "RPBE single point on a slab in our DFT code, with a search for lower electronic states, 2 runs (177 to 185 atoms): 116 to 135 s each on 16 vCPUs (AMD EPYC).", "rev-vdW-DF2 force constants of an adsorbate by finite differences in our DFT code, 2 runs (185 atoms): 737 to 1,648 s each on 16 vCPUs (AMD EPYC, Intel Xeon)."]}